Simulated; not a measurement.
{"formula": "AlN", "space_group": "P6_3mc", "property": "point defect", "of": {"defect": "Ta on Al's site"}, "method": {"name": "HSE06 supercell at one k-point, with the atoms relaxed from where r²SCAN left them after a search in PBEsol, and corrected for its size, with r²SCAN's changes of energy in a larger supercell of 156 atoms", "program": "VASP 6.6.1, with our DFT code for the band gap and the permittivities, and pydefect 0.10.1 for the correction", "known_error": "Twelve levels of V to Ni in five semiconductors, none an oxide or halide, lay 0.2 eV too near the valence band on average and up to 0.75; those tests had no larger supercell, no relaxation in the hybrid and no 4d or 5d guest. This method failed a later check on impurities of many sorts, though it would have passed without the cases in Ge. It missed 11 of 52 measured levels, and we allowed at most a fifth. With each missed one put at a band edge, it was off by 17% of the gap on average, and a guess of mid-gap by 24%. That leaves out 54 more, which it hadn't settled or hadn't been run for. Of the 33 in hosts other than Ge it missed 2, and was off by 9%, against that guess's 24%."}, "notes": ["Charges from +2 to −4 were calculated, in a supercell of 64 atoms whose images lie 9.6 Å apart. There, at one mean-value k-point, away from Γ, VASP relaxed 30 defect structures with PBEsol, and then, with r²SCAN, the best at each charge that the defect held. A relaxation stops, often at its first step in the second functional, once it is predicted to gain under 4 meV more in the first or 8 meV in the second, and that gain is counted. One that runs out of steps may have up to 50 meV left. The size correction (after Kumagai and Oba) uses a static permittivity of 7.7 to 9.1 by axis.", "Where Ta has a partly filled d or f shell, its levels are less sure, since its starting structures and spins come from semilocal functionals, and a hybrid too can misplace such a shell.", "Each charge's spin was chosen at a k-point that splits degenerate levels, and in PBEsol unless another came close there, so a higher one may be the true one. Only the nearest neighbours are listed, so longer bonds may be left out.", "Spin–orbit coupling is left out, though it is strong in the 5d shell of Ta, so any level or spin that involves that shell is less sure.", "The remaining notes are on the crystal's structure and ground state.", "The gap in r²SCAN is typically 20 to 30% too narrow, by our tests."], "caution": "Some of these results are doubtful; see the notes after them.", "values": {"host_band_gap_eV": 5.6, "stable_charges": [2, 1, 0, -1], "transition_levels": [{"charges": "+2/+1", "above_valence_band_eV": 3.31, "below_conduction_band_eV": 2.29}, {"charges": "+1/0", "above_valence_band_eV": 4.02, "below_conduction_band_eV": 1.58}, {"charges": "0/-1", "above_valence_band_eV": 5.38, "below_conduction_band_eV": 0.22}], "capture_of_a_carrier": {"charge_before": 1, "captures": "hole", "zero_phonon_line_eV": 3.31, "relaxation_energy_eV": 0.8, "mean_phonon_energy_meV": 86, "huang_rhys_factor": 9.3, "classical_barrier_to_nonradiative_capture_eV": 1.95, "emission_peak_if_radiative_eV": 2.5, "emission_width_at_300_K_eV": 0.64}}, "structure": {"cell": {"a": 3.107, "c": 4.979}, "sites": [["Al", "2b", "1/3", "2/3", 0], ["N", "2b", "1/3", "2/3", 0.3816]], "relaxed_in": "r²SCAN", "starting_structure": "a measured one from the Crystallography Open Database"}, "ground_state": {"method": "r²SCAN", "program": "our DFT code", "energy_above_hull_meV_per_atom": 0, "magnetic_order": "none"}, "notes_on_the_results": {"notes": ["VASP then relaxed the perfect cell and seven of the defect's structures in HSE06, on the same lattice. The perfect cell's atoms hardly moved. The valence-band top is the perfect cell's highest level, moved by r²SCAN's step from its k-point to the true top, and the gap of 5.6 eV is HSE06's by our DFT code.", "With r²SCAN, VASP also relaxed the states that are stable or nearly so in a larger supercell, of 156 atoms whose images lie 12.3 Å apart, and corrected them likewise. That changed their energies by −0.09 eV at +2, −0.03 eV at +1, −0.01 eV at 0, −0.03 eV at −1 and +0.10 eV at −2. HSE06 wasn't run in that cell, and its energies at those charges are given the same changes.", "As the Fermi level rises through the gap, the defect's charge goes from +2 to +1, then 0, then −1. (+2/+1) lies 3.31 eV above the valence-band top and 2.29 eV below the conduction-band bottom. (+1/0) lies 4.02 eV above the valence-band top and 1.58 eV below the conduction-band bottom. (0/−1) lies 5.38 eV above the valence-band top and 0.22 eV below the conduction-band bottom.", "Counting from the valence-band top, the study from r²SCAN's energies, in the same gap, has (+2/+1) at 3.46 eV; (+1/0) at 4.14 eV; (0/−1) at 5.48 eV.", "At a charge of +2, it has 4 N at 1.93 Å, where Al had 4 N at 1.89 Å. At a charge of +1, with one unpaired electron and 89% of the atoms' spin on one Ta, it has 4 N at 1.96 to 2.08 Å, where Al had 4 N at 1.89 Å. At a charge of 0, with two unpaired electrons and 92% of the atoms' spin on one Ta, it has 4 N at 2.04 to 2.22 Å, where Al had 4 N at 1.89 Å, and lies 0.3 Å off the site. At a charge of −1, with one unpaired electron and 89% of the atoms' spin on one Ta, it has 4 N at 2.04 to 2.32 Å, where Al had 4 N at 1.89 Å, and lies 0.5 Å off the site.", "The defect's own relaxation in HSE06 gained 0.00 eV at +2, 0.01 eV at +1, 0.02 eV at 0, 0.03 eV at −1, 0.01 eV at −2, 0.01 eV at −3 and 0.02 eV at −4.", "At a charge of +1 the defect can capture a hole from the valence-band top, which frees 3.31 eV. The atoms then move, by 1.9 amu^½ Å in mass-weighted distance, and give 0.80 eV to phonons, so the emission peaks at 2.50 eV. Of that relaxation, 0.23 eV is the correction for the cell's size, mostly for the ions' polarisation beyond it. The motion and its forces are only those within the cell. By the forces that set off that motion, the phonons' mean energy is 86 meV, and so the Huang–Rhys factor is 9.3. That makes the band 0.62 eV wide at half its height in the cold, and 0.64 eV at 300 K. The two states' parabolas cross 1.9 eV up, which is the classical barrier to capture without light. Any error in HSE06's gap passes into these energies. Stiff modes rule the phonons' mean energy, so the Huang–Rhys factor is a lower bound. This isn't the light of a transition within Ta's own d or f shells, which wasn't calculated. In our one test, HSE06 put the emission of C in GaN 0.6 eV too low.", "HSE06 often makes so wide a gap too narrow, by a few tenths of an eV or, in the widest, by over 2 eV, so levels may lie further from one edge or both than is given, and one just inside the true gap may be missed.", "The functionals r²SCAN and HSE06 agree that this defect can turn positive (a donor level) or negative (an acceptor level), and that it is stable at a charge of +2, +1, 0 and −1. A level counts here however deep it is, and needn't dope the crystal. Of the levels that can be compared, (+2/+1) differs most: r²SCAN and HSE06 put it 62% and 59% of the way up their gaps, and differ by 3% of the gap. These results aren't independent: the hybrid starts from r²SCAN's structures and spins and tries no other charge, and r²SCAN takes HSE06's band edges. The defect wasn't calculated in DD-RSH-CAM.", "Across a series of dopants on Al's site in this crystal, r²SCAN, HSE06 and DD-RSH-CAM mostly agree on the trend of the levels that all three give as values. Among 11 dopants, 52 pairs of those levels have the same charges and lie at least 5% of the gap apart in some functional, and all three put 49 of these pairs in the same order. That leaves out any level that one of them doesn't settle, on which they may agree less. On whether a dopant can turn positive, negative, both or neither anywhere in the gap, they agree for 10 of the 13 whose stable charges all three give.", "The remaining notes are on the crystal's structure and ground state.", "Only estimates put some other structures of this formula higher, so one may still be lower. They rest partly on a stored DFT result in our DFT code's r²SCAN, and partly on structures that a learned potential relaxed, and DFT didn't."]}, "run_times": {"this_property": ["Our DFT code, r²SCAN single point (4 atoms, 320 k-points): 4 s on 4 vCPUs (AMD EPYC).", "Our DFT code, HSE06 single point (4 atoms, 144 k-points): 3 s on 16 vCPUs (AMD EPYC).", "Our DFT code, r²SCAN single point with band energies (4 atoms, 600 k-points, bands at 4 k-points): 4 s on 4 vCPUs (AMD EPYC).", "Our DFT code, r²SCAN DFPT Γ-point phonons, permittivity and Born charges with their ground state (4 atoms, 320 k-points, further k-points of its own for the field's response): 8 s on 4 vCPUs (Intel Xeon).", "pydefect, finite-size charge corrections, 43 runs: 2 to 3 s each on 4 vCPUs, summing to 1.9 min.", "Its runs, timed or not, include those on the perfect crystal, and the semilocal search for the defect's structures."]}}